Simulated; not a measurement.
{"formula": "FrFeS2", "space_group": "C2/c", "property": "electric field gradients and quadrupole couplings", "method": {"name": "r²SCAN+rVV10", "program": "dft", "known_error": "In our tests on 74 crystals, none a known magnet or with a U, 83 quadrupole couplings lay typically 10% from the measured ones, but small ones can be far off, and in four salts with nearly degenerate d orbitals Fe's Mössbauer splittings were mostly 1.6 to 3 times too large."}, "notes": ["The gradients are for atoms at rest. Vzz is the tensor's principal value of largest size. A coupling is the size of eQVzz/h, for the isotope's tabulated quadrupole moment Q (Stone, IAEA, INDC(NDS)-0833, 2021).", "We haven't compared a gradient at Fr with measurement, so the known error doesn't cover it.", "The gradients are those of the magnetic state, whose order, uneven filling of the orbitals or slight distortion can give a site a gradient or an asymmetry that the structure's symmetry forbids. Where it makes a site's atoms differ, the largest is given. An NQR line leaves out the hyperfine field of that order, which would split it.", "The values leave out spin–orbit coupling.", "The remaining notes are on the crystal's structure and ground state.", "Nearly all the compounds of Fr from which the hull is built are copies of like elements' compounds, so a missing competing phase is likelier than usual.", "Without a U, the gap in r²SCAN+rVV10 of a compound with moments on an open d shell can be several times too narrow.", "r²SCAN+rVV10 can choose the wrong magnetic order, or give one to a crystal that really has none."], "caution": "Some of these results are doubtful; see the notes after them.", "structure": {"cell": {"a": 7.545, "b": 12.352, "c": 5.511, "beta": 111.13}, "sites": [["Fr", "4e", 0, 0.147, 0.25], ["Fe", "4e", 0, 0.5013, 0.25], ["S", "8f", 0.1781, 0.4002, 0.0901]], "relaxed_in": "r²SCAN+rVV10", "starting_structure": "a guess, made by putting other elements into another crystal's structure, with its cell estimated from like compounds, by learned potentials and a fit to DFT's volumes"}, "values": {"sites": {"Fr": {"Vzz_1e21_V_per_m2": -7.89, "asymmetry": 0.99}, "Fe": {"Vzz_1e21_V_per_m2": -1.71, "asymmetry": 0.41}, "S": {"Vzz_1e21_V_per_m2": -4.68, "asymmetry": 0.14, "Vzz_axis": "at 89° to its shortest bond (to Fe)", "isotope": "33S", "quadrupole_coupling_size_MHz": 7.85, "highest_NQR_line_MHz": 3.94}}}, "ground_state": {"method": "r²SCAN+rVV10", "program": "dft", "energy_above_hull_meV_per_atom": 0, "magnetic_order": "antiferromagnetic"}, "notes_on_the_results": {"notes": ["Among the atoms of S, Vzz lies along 2 different directions.", "By Löwdin's projections, S's p orbital along the axis of Vzz holds 1.75 electrons, and the two across it 1.60 each on average. These counts move charge from anions to cations, so they compare only between sites with like neighbours, and to about 0.03 electron. In our tests an imbalance of under 0.2 electron followed the gradient poorly.", "Where the asymmetry is near 1, Vzz's sign and axis say little."]}, "run_times": {"this_property": ["r²SCAN+rVV10 single point with electric field gradients (8 atoms, 175 k-points, spin-polarised): 44 s on 16 vCPUs (Intel Xeon).", "r²SCAN+rVV10 single point (8 atoms, 175 k-points, spin-polarised): 45 s on 16 vCPUs (Intel Xeon).", "Together these used 24 vCPU-minutes."]}}